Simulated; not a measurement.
{"formula": "ScAl3N4", "space_group": "Cm", "property": "point defect", "of": {"defect": "O on N's site", "site": ["N", "2a", 0.5628, 0, 0.2479]}, "method": {"name": "r²SCAN supercell at one k-point, searched from several starting structures in PBEsol, relaxed in VASP, given its energies by single points in our DFT code, corrected for its size, and set against HSE06's band edges", "program": "VASP 6.6.1 for the supercells' structures, with our DFT code for their energies, our DFT code for the band edges and the permittivity, and pydefect 0.10.1 for the correction", "known_error": "Twenty donors' levels were 0.15 eV from measured ones on average, but the seven deeper than 0.1 eV were 0.4 off and the worst 1.4; formation energies were 0.5 eV off for Schottky and Frenkel pairs, nearly all in halides, and a like calculation of neutral oxygen vacancies was 0.8 eV off. All those tests but the oxygen vacancies' had VASP's energies for the supercells, and not our DFT code's. The cells weren't relaxed again in our DFT code, which would usually change the energies only slightly. A capture's relaxation and emission peak are more sensitive to that."}, "notes": ["The remaining notes are on the crystal's structure and ground state.", "The gap in r²SCAN is typically 20 to 30% too narrow, by our tests."], "caution": "Some of these results are doubtful; see the notes after them.", "structure": {"cell": {"a": 11.564, "b": 3.205, "c": 5.596, "beta": 118.94}, "sites": [["Sc", "2a", 0, 0, 0], ["Al", "2a", 0.2402, 0, 0.8994], ["Al", "2a", 0.4946, 0, 0.4882], ["Al", "2a", 0.7479, 0, 0.4151], ["N", "2a", 0.052, 0, 0.6956], ["N", "2a", 0.3007, 0, 0.2941], ["N", "2a", 0.5628, 0, 0.2479], ["N", "2a", 0.7946, 0, 0.7943]], "relaxed_in": "r²SCAN", "starting_structure": "an ordered model of a disordered alloy, made by putting other elements into a structure from the Materials Project or the Crystallography Open Database and relaxing it with the learned potential PET-OMat"}, "values": {"host_band_gap_eV": 5.03, "stable_charges": [1, 0], "further_charges_may_be_stable": true, "transition_levels": [{"charges": "+1/0", "above_valence_band_eV": 3.97, "below_conduction_band_eV": 1.06, "kind": "electron localised at the defect"}], "formation_energy_with_fermi_level_at_valence_band_top_eV": {"+1": -2.88, "0": 1.09, "-1": 6.27}, "formation_energy_with_fermi_level_in_mid_gap_eV": -0.36, "growth_for_these_energies": {"favours_the_defect": "most", "chemical_potentials_from_elements_at_0_K_eV": {"O": -4.83, "N": -1.96}, "in_equilibrium_with": ["the phases into which the crystal would decompose, in its place", "solid AlN from the Materials Project", "solid Sc₆ON₅ from Alexandria"]}, "unpaired_electrons": {"+1": 0, "0": 1}, "capture_of_a_carrier": {"charge_before": 0, "captures": "hole", "zero_phonon_line_eV": 3.97, "relaxation_energy_eV": 0.78, "mean_phonon_energy_meV": 73, "huang_rhys_factor": 10.7, "classical_barrier_to_nonradiative_capture_eV": 3.26, "emission_peak_if_radiative_eV": 3.19, "emission_width_at_300_K_eV": 0.6}}, "ground_state": {"method": "r²SCAN", "program": "our DFT code", "energy_above_hull_meV_per_atom": 157, "magnetic_order": "none"}, "notes_on_the_results": {"notes": ["Charges from +1 to −1 were calculated, in a supercell of 72 atoms whose images lie 9.6 Å apart. There, at one mean-value k-point, away from Γ, VASP relaxed twelve defect structures with PBEsol, and then, with r²SCAN, the best at each charge that the defect held. A relaxation stops, often at its first step in the second functional, once it is predicted to gain under 4 meV more in the first or 8 meV in the second, and that gain is counted. One that runs out of steps may have up to 50 meV left. The size correction (after Kumagai and Oba) uses a static permittivity of 9.0 to 10.9 by axis. Of three sites it is on the one that is lowest at a charge of +1, by 0.34 and 0.73 eV in PBEsol. Its other charges were started only there, and on another site its levels may differ. Of the four sites that N has, only three were calculated.", "Aligned by the mean electrostatic potential, HSE06's valence-band top lies 0.70 eV below r²SCAN's, and its conduction-band bottom 0.05 eV above r²SCAN's, whose gap is 4.28 eV with the supercell's settings. Unless it is said below, a deep level stays put while those edges move, so its depth changes by that edge's shift.", "The formation energies and levels are from single points in our DFT code with r²SCAN, at the same k-point, on the structures that VASP relaxed: the perfect cell's and the defect's at charges of +1, 0 and −1, and also as the trapped electron distorts it. The elements' energies are our DFT code's too, as the chemical potentials are. The structures, the spins, the orbitals that decide which states count and the relaxation that follows a capture are VASP's. So are r²SCAN's own gap and band edges above, and the energy by which the perfect crystal traps a carrier, which therefore compares only roughly with the energies here.", "At the level (+1/0) the electron is localised on a pair of Sc that were 3.20 Å apart. Its energy is taken from the orbital that it fills, in the distorted cell with that orbital empty, since r²SCAN would spread it out, and moves with the conduction-band bottom from r²SCAN to HSE06. It isn't known whether the defect can turn negative, since no starting structure put a second electron into the first one's distortion.", "At a charge of +1, it has 2 Al at 1.88 to 1.91 Å and 2 Sc at 2.06 Å, where N had 2 Al at 1.87 Å and 2 Sc at 2.01 Å. At a charge of 0 the defect has the localised electron. It is shared by two Sc, which close from 3.20 to 3.01 Å and hold 37% of its orbital each.", "At a charge of −1 it or the atoms near it can rearrange, but the best such structure that was found misses being stable by 0.15 eV where it comes nearest: it has 2 Al at 1.73 to 1.91 Å and 2 Sc at 2.01 Å, where N had 2 Al at 1.87 Å and 2 Sc at 2.01 Å, and lies 1.2 Å off the site.", "These energies put the crystal 157 meV per atom above its competing phases of other formulas, so it is taken as level with them, which narrows the chemical potentials' range or fixes them.", "At a charge of 0 the defect can capture a hole from the valence-band top, which frees 3.97 eV. The atoms then move, by 1.4 amu^½ Å in mass-weighted distance, and give 0.78 eV to phonons, so the emission peaks at 3.19 eV. Of that relaxation, 0.21 eV is the correction for the cell's size, mostly for the ions' polarisation beyond it. The motion and its forces are only those within the cell. By the forces that set off that motion, the phonons' mean energy is 73 meV, and so the Huang–Rhys factor is 11. That makes the band 0.56 eV wide at half its height in the cold, and 0.60 eV at 300 K. The two states' parabolas cross 3.3 eV up, which is the classical barrier to capture without light. Any error in HSE06's gap passes into these energies. Stiff modes rule the phonons' mean energy, so the Huang–Rhys factor is a lower bound. The hole is taken from its band's edge, though by this method it first traps itself in this crystal, by perhaps 0.29 eV, which would lower the zero-phonon line by as much. In our tests in GaN, this method's emission peaks were 0.15 to 0.9 eV too low.", "By this method an electron also traps itself in the perfect crystal, by 0.18 eV, so no more than the rest of its depth binds it to the defect.", "N₂ and O₂ are taken as no richer than at 1000 K and 1 bar, and all else is at 0 K. With the Fermi level less than 2.88 eV above the valence-band top its energy is below zero, so it would form until it had pushed the Fermi level back. No growth is in equilibrium with so unstable a crystal. Its own atoms' chemical potentials are on average 0.16 eV higher than those that are used, and one element's may be several times that, which would shift the formation energies, but not the levels.", "Only the nearest neighbours are listed, so longer bonds may be left out. HSE06 often makes so wide a gap too narrow, by a few tenths of an eV or, in the widest, by over 2 eV, so levels may lie further from one edge or both than is given, and one just inside the true gap may be missed. The edges' error also passes into the formation energies of charged states, and of those with a shallow or localised carrier."]}, "run_times": {"this_property": ["Our DFT code, r²SCAN single point, 6 runs: from 5 s (8 atoms, 96 k-points) to 34 s (72 atoms, 1 k-point, spin-polarised) on 4 vCPUs, summing to 1.9 min.", "Our DFT code, HSE06 single point with band energies (8 atoms, 72 k-points, bands at 6 k-points): 33 s on 16 vCPUs (AMD EPYC).", "Our DFT code, r²SCAN single point with band energies, 2 runs (8 atoms, 225 k-points): 9 s (bands at 4 k-points) and 12 s (bands at 19 k-points) on 4 vCPUs.", "Our DFT code, r²SCAN DFPT Γ-point phonons, permittivity and Born charges with their ground state (8 atoms, 96 k-points, further k-points of its own for the field's response): 12 s on 16 vCPUs (AMD EPYC).", "pydefect, finite-size charge corrections, 15 runs: 2 to 4 s each on 4 vCPUs, summing to 36 s.", "Its runs, timed or not, include those on the perfect crystal, and any on an element, but not those behind its hull of competing phases."]}}